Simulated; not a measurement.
{"formula": "BaCuAl", "space_group": "Pnma", "property": "relaxed structure and formation energy", "method": {"name": "r²SCAN", "program": "dft", "known_error": "On alloys and other crystals with few anions or none in our tests, it missed measured formation enthalpies by 0.05 eV per atom and volumes by 1.5% on average. Its competing phases and elements may have used any of our builds. Put on one zero, their energies agreed within 0.13 meV per atom in nine of ten, but about one magnetic run in fifty ended in another state."}, "notes": ["DFT took every step of the relaxation. No distortion of lower symmetry was looked for, except any that an order of spins or orbitals brings, so the crystal may be unstable against one.", "The hull is built from a list of measured and predicted phases of these elements, in the same method. Most of those were relaxed by a learned potential and then loosely by DFT, which in a few left the potential's cell as it was.", "In our tests the cohesive energies of 22 transition metals missed by 0.4 eV per atom on average, and a compound carries its elements' errors in proportion.", "The states at the Fermi level are averaged over about 0.1 eV.", "The formation energy is relative to bcc Ba, fcc Cu and fcc Al."], "caution": "Some of these results are doubtful; see the notes after them.", "values": {"formation_energy_eV_per_atom": -0.109, "energy_above_hull_meV_per_atom": 133, "cohesive_energy_eV_per_atom": 3.28, "band_gap_eV": 0.0, "states_at_fermi_level_per_eV_per_atom": 0.18, "unenhanced_sommerfeld_coefficient_mJ_per_K2_per_mol_of_atoms": 0.41, "density_g_per_cm3": 5.18, "volume_Å3_per_atom": 24.33, "magnetic_order": "none", "dimensions_of_bonding": 3, "is_polar": false, "nearest_neighbours_Å": {"Cu–Al": 2.47, "Ba–Cu": 3.07}, "neighbours": {"Ba": "5 Cu (1 at 3.07, 2 at 3.09 and 2 at 3.56 Å), 6 Al at 3.34 to 3.70 Å and 2 Ba at 3.54 Å", "Cu": "4 Al (1 at 2.47, 1 at 2.81 and 2 at 2.97 Å) and 5 Ba (1 at 3.07, 2 at 3.09 and 2 at 3.56 Å)", "Al": "4 Cu (1 at 2.47, 1 at 2.81 and 2 at 2.97 Å), 2 Al at 3.07 Å and 6 Ba at 3.34 to 3.70 Å [distorted cuboctahedron]"}, "lowest_mixture_of_other_formulas": [{"formula": "BaCu2Al3", "space_group": "Cmcm", "share_of_atoms": 0.5, "formation_energy_eV_per_atom": -0.336, "structure_is_from": "OQMD"}, {"formula": "BaCu2Al", "space_group": "R-3m", "share_of_atoms": 0.333, "formation_energy_eV_per_atom": -0.224, "structure_is_by_analogy": true}, {"formula": "Ba", "share_of_atoms": 0.167}], "energy_above_that_mixture_meV_per_atom": 133, "lower_form_from_a_second_start": {"space_group": "Pnma", "cell": {"a": 7.531, "b": 4.342, "c": 10.115}, "sites": [["Ba", "4c", 0.0401, 0.25, 0.1808], ["Cu", "4c", 0.3074, 0.25, 0.9235], ["Al", "4c", 0.1224, 0.25, 0.5233]]}}, "structure": {"cell": {"a": 7.477, "b": 4.76, "c": 8.202}, "sites": [["Ba", "4c", 0.0545, 0.25, 0.1516], ["Cu", "4c", 0.3004, 0.25, 0.8523], ["Al", "4c", 0.1145, 0.25, 0.5551]], "relaxed_in": "r²SCAN", "before_relaxation": {"source": "a guess, made by putting other elements into a known structure and scaling its cell", "space_group": "Pnma", "cell": {"a": 7.717, "b": 4.764, "c": 8.18}, "sites": [["Ba", "4c", 0.0157, 0.25, 0.1809], ["Cu", "4c", 0.2921, 0.25, 0.8848], ["Al", "4c", 0.1518, 0.25, 0.5677]]}}, "notes_on_the_results": {"notes": ["Started from a learned potential's guess instead, DFT relaxes the crystal into another form, with space group Pnma and 27.56 Å³ per atom, which is 53 meV per atom lower.", "Neighbours in that form: Ba has 5 Cu (1 at 3.29, 2 at 3.47 and 2 at 3.56 Å), 6 Al at 3.52 to 3.89 Å and 2 Ba at 4.02 Å. Cu has 3 Al (1 at 2.43 and 2 at 2.45 Å) and 5 Ba (1 at 3.29, 2 at 3.47 and 2 at 3.56 Å). Al has 3 Cu (1 at 2.43 and 2 at 2.45 Å), 2 Al at 2.89 Å and 6 Ba at 3.52 to 3.89 Å. The shortest Cu–Cu distance is 3.94 Å.", "The other values and the later notes are of the crystal, and not of that form.", "Another structure of this formula, one from Alexandria in space group P4/nmm, lies 89 meV per atom below the crystal. That structure has a formation energy of −0.198 eV per atom and 29.3 Å³ per atom, and is listed with 6 atoms in its primitive cell. On its own mesh of k-points, that structure's gap is zero in r²SCAN.", "No lower state came from starting with parallel spins.", "It has no gap, as the valence and conduction bands overlap, by at least 0.43 eV."]}, "run_times": {"relaxation_and_ground_state": ["The learned potential PET-MAD, first guess at the structure, which DFT may not use (12 atoms): 15 s on 4 vCPUs (Intel Xeon).", "r²SCAN single point, 8 runs (12 atoms): from 13 s (120 k-points, light settings) to 30 s (96 k-points, spin-polarised, light settings) on 4 vCPUs (Intel Xeon), summing to 2.9 min.", "r²SCAN single point, 2 runs (12 atoms): 12 s (320 k-points) and 17 s (270 k-points) on 16 vCPUs (Intel Xeon).", "r²SCAN relaxation, 3 runs (12 atoms): from 13 s (270 k-points, 3 steps) to 16 s (120 k-points, 6 steps) on 16 vCPUs (Intel Xeon), summing to 43 s.", "r²SCAN relaxation (12 atoms, 54 k-points, 8 steps): 30 s on 4 vCPUs (Intel Xeon).", "r²SCAN single point with band energies, 4 runs (12 atoms, 160 k-points): from 9 s (bands at 160 k-points) to 30 s (bands at 473 k-points) on 16 vCPUs, summing to 65 s.", "Together these used 51 vCPU-minutes."]}}